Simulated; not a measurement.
{"formula": "Am2VO4", "space_group": "I4/mmm", "property": "band gap", "method": {"name": "HSE06, without phonons or spin–orbit coupling", "program": "our DFT code", "known_error": "We have no test on such magnets, and in our tests on four magnetic dioxides of actinides HSE06 missed the measured gap by 0.3 eV on average."}, "notes": ["Whether the gap is direct is judged in the zone of the magnetic cell, which is twice as large as the crystal's primitive cell and folds its bands.", "With americium this gap may depend on the code: in our one test, of its diiodide, VASP's was 0.4 eV narrower than our DFT code's.", "HSE06 can hold up moments and open a false gap in a compound that is really a metal, as many with one d electron or a mixed valence are.", "HSE06 with spin–orbit coupling isn't set up here for magnets.", "Spin–orbit coupling, which is left out, splits a partly filled f shell, and may change this gap markedly.", "The remaining notes are on the crystal's structure and ground state.", "Nearly all the compounds of Am from which the hull is built are copies of like elements' compounds, so a missing competing phase is likelier than usual.", "A partly filled 5f shell has several states in r²SCAN, and a calculation can end in one that is up to 0.1 eV per atom above the lowest, with another gap and another ranking of the magnetic orders. In our tests against measurement, r²SCAN bound trivalent americium too weakly, by about 0.8 eV for each Am atom, and tetravalent by 0.4. So it can make americium divalent where it really isn't.", "The ground state's moments on americium are the spins alone, without the orbital moments that spin–orbit coupling brings. In trivalent americium, the usual kind, the orbital moment cancels the spin, so americium may really have no moment.", "r²SCAN puts the filled 5f levels of americium too high and the empty ones too low, which can close a gap.", "r²SCAN+U can choose the wrong magnetic order, or give one to a crystal that really has none."], "caution": "The crystal's structure or ground state is in some doubt; see the notes after the results.", "structure": {"cell": {"a": 3.87, "c": 12.277}, "sites": [["Am", "4e", 0, 0, 0.3583], ["V", "2a", 0, 0, 0], ["O", "4c", 0, 0.5, 0], ["O", "4e", 0, 0, 0.1717]], "relaxed_in": "r²SCAN+U (U = 1 eV on V)", "starting_structure": "a guess, made by putting other elements into another crystal's structure, with its cell estimated from like compounds, by learned potentials and a fit to DFT's volumes"}, "values": {"band_gap_eV": 0.69, "gap_type": "direct", "least_direct_gap_eV": 0.69, "band_gap_with_spin_orbit_eV": null, "sizes_of_the_largest_moments_within_atomic_spheres_μB": {"Am": 5.67, "V": 1.45}}, "ground_state": {"method": "r²SCAN+U", "program": "our DFT code", "energy_above_hull_meV_per_atom": 18, "band_gap_eV": 0.0, "band_gap_with_spin_orbit_eV": 0.0, "magnetic_order": "antiferromagnetic", "kind_of_order_is_decided_in_this_method": false}, "notes_on_the_results": {"notes": ["The structure was relaxed as a metal's, since r²SCAN+U leaves it no gap.", "The remaining notes are on the crystal's structure and ground state.", "The lowest calculated mixture of competing phases rests on the fitted energy of V, with which that metal's compounds are usually off by 0.1 eV for each of its atoms, and seldom by over 0.3. Alloys and other metal-rich compounds of V are left out in r²SCAN+U, and one of them might lower the mixture.", "The magnetic order is undecided, since the lowest states are too close to rank with confidence.", "The magnetic order is in doubt, since the runs that ranked the orders may have filled the orbitals differently.", "The crystal comes out as a metal with its U, which suits insulators: a U favours moments, and an order of charges or orbitals that would open a gap can be missed.", "Spin–orbit coupling takes the ground state's density of states at the Fermi level from 0.17 to 1.31 per eV per atom. So large a change may come from a sharp peak, and is then unreliable."]}, "run_times": {"this_property": ["Our DFT code, HSE06 single point with band energies, 3 runs (14 atoms, 90 k-points, spin-polarised): from 9.1 min (bands at 10 k-points) to 15 min (bands at 4 k-points) on 16 vCPUs, summing to 34 min.", "Our DFT code, PBEsol+U single point, 2 runs (14 atoms, 3×3×3 k-mesh, spin-polarised): 13 to 24 s each on 4 vCPUs (Intel Xeon).", "Our DFT code, PBEsol+U search for the lowest filling of the orbitals (14 atoms, 3×3×3 k-mesh, spin-polarised, light settings): 2.1 min on 4 vCPUs (Intel Xeon).", "Together these used 9.3 vCPU-hours."]}}